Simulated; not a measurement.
{"formula": "Na2Ga2O2SeS", "space_group": "Pm", "property": "orbital make-up of the electronic states", "method": {"name": "r²SCAN, with Löwdin's projections of the states", "program": "our DFT code", "known_error": "In our tests on 61 crystals, our DFT code and VASP agreed within 0.05 eV on a centre and 1 point on a share nine times in ten, but another choice of orbitals often changes a share by 10 to 60% of itself, and typically moves a centre by 0.1 eV, or by 0.3 for an early metal's d and 0.7 for a metal's p."}, "notes": ["Our DFT code projects the states on free atoms' orbitals, made orthogonal by Löwdin's method, and our own script averages over energy, so counts and shares are approximate.", "A shell's centre is the mean energy of the middle 80% of its filled states, over all its element's atoms, and its marks are the means around their 10% and 90% points. Its count includes its share of the bonds, so a formally empty shell has one too.", "Energies are from the valence-band top, and states are counted down to −12 eV, or −17 for Ga 4s. A shell may have gaps between its marks, so its centre is a mean and needn't be a level. Weight in a distant band can pull a mark far out, and the centre too.", "The shares of the highest filled and the lowest empty state are means over any states that are degenerate with them. Those within 0.3 eV can differ, since a flatter band nearby can outweigh that state.", "These states are calculated without spin–orbit coupling, which would split Se 4p.", "The remaining notes are on the crystal's structure and ground state.", "The gap in r²SCAN is typically 20 to 30% too narrow, by our tests."], "caution": "Some of these results are doubtful; see the notes after them.", "structure": {"cell": {"a": 5.647, "b": 3.734, "c": 7.25, "beta": 90.12}, "sites": [["Na", "1a", 0, 0, 0], ["Na", "1a", 0.4884, 0, 0.5726], ["Ga", "1b", 0.0819, 0.5, 0.3967], ["Ga", "1b", 0.581, 0.5, 0.1628], ["O", "1b", 0.4102, 0.5, 0.3783], ["O", "1b", 0.9106, 0.5, 0.1816], ["Se", "1a", 0.9819, 0, 0.5898], ["S", "1a", 0.4911, 0, 0.9889]], "relaxed_in": "r²SCAN", "starting_structure": "a calculated one from the Open Quantum Materials Database"}, "values": {"filled_shells": {"Ga 4s": {"electrons_per_atom": 0.7, "centre_eV": -6.08, "lower_mark_eV": -11.9, "upper_mark_eV": -3.5}, "Ga 4p": {"electrons_per_atom": 1.2, "centre_eV": -4.24, "lower_mark_eV": -11.5, "upper_mark_eV": -1.4}, "O 2p": {"electrons_per_atom": 5.1, "centre_eV": -2.53, "lower_mark_eV": -5.3, "upper_mark_eV": -0.9}, "Se 4p": {"electrons_per_atom": 4.7, "centre_eV": -1.29, "lower_mark_eV": -3.8, "upper_mark_eV": -0.3}, "S 3p": {"electrons_per_atom": 4.8, "centre_eV": -1.51, "lower_mark_eV": -3.9, "upper_mark_eV": -0.5}}, "shares_within_0.3_eV_of_the_valence_band_top_percent": {"Se 4p": 61, "S 3p": 18, "O 2p": 17, "Ga 4p": 3, "the rest": 2}, "shares_within_0.3_eV_of_the_conduction_band_bottom_percent": {"Ga 4s": 22, "Se 4p": 6, "S 3p": 5, "O 2p": 3, "Ga 4p": 1, "the rest": 63}, "shares_of_the_highest_filled_state_percent": {"Se 4p": 63, "O 2p": 20, "S 3p": 10, "Ga 4p": 6, "the rest": 2}, "shares_of_the_lowest_empty_state_percent": {"Ga 4s": 22, "Se 4p": 4, "S 3p": 4, "O 2p": 2, "Ga 4p": 1, "the rest": 68}}, "ground_state": {"method": "r²SCAN", "program": "our DFT code", "energy_above_hull_meV_per_atom": 9, "magnetic_order": "none"}, "notes_on_the_results": {"notes": ["What a shell has below the lowest energy that is counted, as in the 2s bands of N, O and F, is left out, so its count can be short. That limit may run through a band here, so the marks and centres of Ga 4p may depend on it.", "The rest of the states lies in shells that aren't named, such as most elements' outer s, or in no orbital, as between the atoms. At the conduction-band bottom it is so large that the named shells are a poor description. Most metals' empty p shells aren't projected on, so their neighbours' counts and shares take in part of that weight."]}, "run_times": {"this_property": ["Our DFT code, r²SCAN single point with density of states (8 atoms, 140 k-points, 1,200-point k-mesh for the density of states): 33 s on 16 vCPUs (Intel Xeon)."]}}